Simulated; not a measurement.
{"material": "amorphous SiO₂/largely crystalline HfO₂ with an oxide layer of 75% Sn and 25% Tm", "family": "dipole layers between amorphous silica and largely crystalline hafnia", "design": {"dopant": "Sn", "codopant": "Tm", "share": 25}, "added_cations_1e14_per_cm2": {"Sn": 5.44, "Tm": 1.81}, "method": "Learned potentials made this structure. NEP89 quenched the two films, and PET-MAD relaxed them, and then, with every mass set to 25 u, melted the middle of the stack at 5000 K, held it at 3200 K for 4.5 ps, cooled it to 1400 K in 9 ps and then to 100 K, and relaxed it. r²SCAN in our DFT code at 500 eV (PAW, Γ point, dipole correction) then relaxed it for up to 12 steps, towards 0.12 eV/Å. Atoms tagged 0 stayed where the potentials put them, and those tagged 2 moved as one body. The undoped stacks' and crystalline oxides' values were calculated beforehand in our DFT code, with the same PAW files. A threshold shift is the vacuum step of a blank, which is the same stack with a layer of HfO₂, less this stack's. The learned potential is poor for open 4f shells, so it melted Lu in place of Tm, and only the DFT relaxation tells the two apart. There Tm is trivalent, with its 4f electrons held in the core, so their levels are left out of the gap.", "check_against_measurements": "This method missed its check: for six elements, differences between mean shifts were 0.32 V off, where 0.25 was allowed and predicting no change gives 0.44. That supports a large change's direction, and not its size. The other quantities are unchecked. No measured shift was compared for Sn. No measured shift was compared for Tm.", "limits": "There is no silicon channel, gate metal or fixed charge, and the layer was put at the interface by hand. The potentials have no explicit long-range electrostatics. PET-MAD's energies favour large dipoles more than r²SCAN's do, so it probably exaggerates differences between layers. The slab's free faces can set its gap. The melt's height is fixed by an assumed volume for each oxide, which the added thickness mostly repeats.", "note": "This is one small glass. Its step scatters from glass to glass by 0.6 to 1.2 V, depending on the layer, so only the mean of many is a prediction. A state's shares are as our DFT code divides it among the atoms, and another division would give other shares.", "caution": "Some of these results are doubtful; see the notes after them.", "zero_of_the_shifts": "The blank only adds HfO₂ to HfO₂, which should shift nothing, yet its vacuum step lies 0.26 ± 0.05 V from that of the stack with no layer, for an unknown cause. So the zero of these shifts is unsure by about that much, and those from the blank were mostly more negative than the measured ones. This layer's mean shift is negative from the blank and positive from the stack with no layer, so the calculation doesn't show which way it moves a threshold.", "threshold_shift_of_all_cells_V": {"mean": -0.07, "standard_error": 0.075, "cells": 117, "mean_from_the_stack_with_no_layer": 0.19}, "r2SCAN": {"vacuum_step_hafnia_less_silica_eV": -1.963, "slab_gap_eV": 3.47, "highest_filled_state_shares": {"O": 0.96, "Si": 0.02, "Hf": 0.0, "Sn": 0.01, "Tm": 0.0}, "lowest_empty_state_shares": {"O": 0.55, "Si": 0.02, "Hf": 0.15, "Sn": 0.27, "Tm": 0.01}, "threshold_shift_V": 0.58, "largest_force_left_eV_per_angstrom": 0.112, "dopants": {"Sn": {"effective_coordination_number": 4.82, "oxygen_bond_angstrom": 2.017, "share_of_its_oxygens_on_Si": 0.48, "share_of_its_oxygens_on_Hf": 0.48}, "Tm": {"effective_coordination_number": 6.15, "oxygen_bond_angstrom": 2.24, "share_of_its_oxygens_on_Si": 0.08, "share_of_its_oxygens_on_Hf": 0.77}}, "Si_O_Si_bridges": 41, "oxygens_on_one_Si": 14, "O_O_bonds": 0}, "structure_from_the_learned_potentials": {"cell_angstrom": [10.5, 10.5, 29.0], "elements": "O O O O O O O O Si O Si O O O Si O Si O O Si O Si O O Si Si Si O O O Si O O O Si O Si O O O Si O O O O O O O O Si Si Si Si O Si O O O O Si O O Si O Si O Si O O O Si Si Hf O O Hf Hf O O O O Hf O O O O O Hf O Hf O O O O Hf O O Hf O Hf O Hf O O O O O O Hf O O O O Hf Hf Hf O Hf O O Hf O O O Hf O Hf O O O Hf Hf O O Hf O Hf O O O Hf O Hf O Sn O Sn O Sn Sn Sn O O Tm O Tm Sn O O O O O O O O O O", "tags": "00101010110110110010100000011110010101010110100010100010111100111010101121212222121221211112112121121212221122221211212211212212212211211112121111111111111111111111111", "positions_angstrom": [[5.346, 7.885, 5.372], [6.791, 5.822, 5.773], [1.034, 9.813, 14.441], [0.037, 2.566, 6.588], [6.047, 5.563, 12.005], [3.437, 4.273, 8.007], [8.522, 4.807, 11.956], [1.665, 0.792, 5.62], [3.721, 8.495, 11.333], [8.592, 10.3, 10.151], [1.586, 2.216, 6.382], [7.284, 5.283, 9.692], [0.121, 6.395, 11.292], [2.336, 8.826, 7.118], [7.224, 10.276, 9.253], [1.922, 2.942, 10.119], [7.77, 0.373, 6.22], [4.191, 5.452, 5.748], [6.647, 3.187, 10.882], [1.474, 7.513, 7.595], [6.15, 0.767, 9.934], [8.383, 5.905, 6.042], [7.542, 0.557, 7.816], [5.347, 9.317, 7.568], [9.937, 8.491, 5.832], [5.214, 8.133, 8.683], [2.143, 9.734, 5.757], [9.578, 0.765, 13.321], [4.791, 10.408, 14.116], [4.106, 8.037, 9.812], [0.654, 0.824, 13.745], [5.153, 6.782, 7.767], [8.458, 3.424, 7.907], [0.394, 3.796, 12.022], [2.932, 2.97, 8.822], [4.152, 10.006, 11.558], [5.375, 6.476, 6.17], [6.446, 7.217, 14.16], [8.534, 5.994, 7.667], [2.11, 8.305, 11.42], [9.028, 3.075, 6.409], [6.729, 10.078, 12.538], [9.833, 4.585, 9.686], [8.937, 9.77, 5.921], [2.614, 5.789, 11.4], [9.098, 7.178, 5.295], [3.725, 9.862, 5.316], [1.899, 6.135, 6.815], [1.376, 1.288, 12.316], [8.52, 4.809, 8.777], [5.382, 6.471, 13.144], [2.922, 4.879, 6.576], [5.168, 9.394, 5.94], [10.449, 7.977, 7.286], [8.154, 10.103, 16.436], [0.84, 8.941, 5.053], [6.642, 8.71, 9.383], [2.833, 3.377, 12.719], [9.32, 2.309, 18.558], [1.686, 2.801, 11.744], [6.382, 10.398, 5.507], [2.355, 1.893, 7.768], [1.588, 6.879, 10.783], [4.343, 2.54, 9.556], [5.498, 2.089, 10.577], [8.192, 1.866, 5.712], [5.22, 0.187, 12.589], [2.261, 3.598, 5.784], [1.567, 7.111, 9.163], [8.988, 4.465, 5.557], [9.99, 4.905, 11.272], [7.094, 4.696, 11.188], [3.867, 2.451, 23.522], [3.738, 9.1, 17.88], [2.578, 4.204, 23.892], [5.207, 7.667, 18.521], [1.202, 4.203, 22.422], [0.08, 9.453, 22.126], [7.859, 5.946, 21.932], [7.854, 9.448, 21.931], [6.704, 2.56, 18.114], [3.864, 9.451, 23.523], [4.374, 5.603, 14.024], [5.333, 5.952, 22.124], [5.018, 7.701, 23.943], [6.579, 4.21, 20.222], [2.606, 9.451, 21.94], [7.652, 6.335, 16.209], [4.575, 7.682, 12.432], [0.141, 3.928, 18.665], [9.449, 8.395, 12.619], [7.824, 7.7, 23.884], [7.153, 0.784, 20.314], [3.998, 5.914, 18.174], [1.201, 7.704, 22.424], [10.017, 3.996, 16.717], [2.573, 0.701, 23.894], [2.672, 9.489, 19.719], [9.12, 7.829, 19.926], [3.87, 5.951, 23.52], [8.695, 1.089, 16.054], [6.453, 4.203, 22.417], [3.909, 0.774, 19.496], [10.264, 7.704, 23.947], [5.02, 4.202, 23.945], [2.576, 7.704, 23.895], [1.407, 4.163, 20.294], [2.23, 4.39, 15.382], [9.112, 9.451, 23.515], [2.609, 5.955, 21.939], [0.082, 2.453, 22.126], [5.328, 9.453, 22.127], [3.808, 7.69, 20.037], [9.114, 2.452, 23.516], [5.234, 4.233, 18.394], [0.05, 7.805, 18.476], [5.016, 0.702, 23.947], [2.688, 2.303, 19.848], [7.822, 0.704, 23.88], [10.262, 0.702, 23.944], [2.28, 9.315, 16.297], [6.122, 7.658, 16.637], [7.825, 4.204, 23.893], [6.593, 7.621, 20.233], [6.445, 0.703, 22.415], [7.856, 2.46, 21.932], [7.694, 9.409, 19.748], [0.085, 5.954, 22.131], [10.267, 4.201, 23.946], [1.496, 0.704, 20.352], [1.199, 0.703, 22.422], [9.114, 5.95, 23.518], [1.689, 2.706, 18.078], [4.268, 2.89, 17.204], [6.448, 7.703, 22.414], [6.03, 9.534, 18.742], [2.688, 5.936, 19.755], [3.102, 0.677, 16.393], [3.898, 4.02, 19.852], [2.608, 2.449, 21.94], [7.981, 6.079, 19.736], [5.33, 2.453, 22.126], [7.842, 2.625, 19.863], [9.131, 4.423, 19.919], [8.334, 2.858, 16.738], [7.252, 4.393, 16.09], [2.569, 5.214, 13.381], [1.223, 6.547, 14.072], [2.467, 2.566, 16.142], [5.505, 8.808, 15.075], [10.226, 8.098, 14.383], [5.077, 1.721, 12.11], [1.023, 1.88, 14.912], [4.982, 0.678, 17.629], [1.264, 9.428, 18.249], [0.623, 5.687, 15.975], [8.627, 10.06, 12.094], [8.978, 6.486, 17.793], [9.258, 6.389, 15.036], [8.672, 9.625, 17.95], [1.332, 7.658, 20.164], [6.556, 5.876, 18.281], [1.071, 5.871, 18.284], [3.613, 8.283, 15.384], [0.663, 7.89, 16.355], [8.616, 8.958, 15.404], [6.5, 10.262, 16.241]]}, "structure_after_r2SCAN": {"cell_angstrom": [10.5, 10.5, 29.0], "elements": "O O O O O O O O Si O Si O O O Si O Si O O Si O Si O O Si Si Si O O O Si O O O Si O Si O O O Si O O O O O O O O Si Si Si Si O Si O O O O Si O O Si O Si O Si O O O Si Si Hf O O Hf Hf O O O O Hf O O O O O Hf O Hf O O O O Hf O O Hf O Hf O Hf O O O O O O Hf O O O O Hf Hf Hf O Hf O O Hf O O O Hf O Hf O O O Hf Hf O O Hf O Hf O O O Hf O Hf O Sn O Sn O Sn Sn Sn O O Tm O Tm Sn O O O O O O O O O O", "tags": "00101010110110110010100000011110010101010110100010100010111100111010101121212222121221211112112121121212221122221211212211212212212211211112121111111111111111111111111", "positions_angstrom": [[5.346, 7.885, 5.372], [6.791, 5.822, 5.773], [0.735, 9.96, 14.294], [0.037, 2.566, 6.588], [5.947, 5.635, 11.934], [3.437, 4.273, 8.007], [8.447, 4.871, 11.96], [1.665, 0.792, 5.62], [3.593, 8.577, 11.219], [8.526, 10.349, 10.143], [1.586, 2.216, 6.382], [7.264, 5.294, 9.668], [-0.008, 6.493, 11.248], [2.336, 8.826, 7.118], [7.179, 10.295, 9.231], [1.911, 2.994, 10.111], [7.77, 0.373, 6.22], [4.191, 5.452, 5.748], [6.617, 3.227, 10.896], [1.474, 7.513, 7.595], [6.126, 0.791, 9.946], [8.383, 5.905, 6.042], [7.542, 0.557, 7.816], [5.347, 9.317, 7.568], [9.937, 8.491, 5.832], [5.214, 8.133, 8.683], [2.143, 9.734, 5.757], [9.317, 0.944, 13.135], [4.404, 10.488, 13.98], [4.041, 8.056, 9.747], [0.372, 0.964, 13.611], [5.153, 6.782, 7.767], [8.458, 3.424, 7.907], [0.368, 3.93, 12.033], [2.932, 2.97, 8.822], [4.004, 10.104, 11.391], [5.375, 6.476, 6.17], [6.228, 7.296, 14.079], [8.534, 5.994, 7.667], [1.991, 8.383, 11.339], [9.028, 3.075, 6.409], [6.479, 10.067, 12.616], [9.807, 4.59, 9.708], [8.937, 9.77, 5.921], [2.493, 5.858, 11.383], [9.098, 7.178, 5.295], [3.725, 9.862, 5.316], [1.899, 6.135, 6.815], [1.211, 1.38, 12.247], [8.52, 4.809, 8.777], [5.206, 6.533, 13.032], [2.922, 4.879, 6.576], [5.168, 9.394, 5.94], [10.449, 7.977, 7.286], [7.822, 10.265, 16.203], [0.84, 8.941, 5.053], [6.605, 8.725, 9.418], [2.744, 3.43, 12.732], [8.887, 2.474, 18.359], [1.619, 2.877, 11.719], [6.382, 10.398, 5.507], [2.355, 1.893, 7.768], [1.472, 6.941, 10.754], [4.338, 2.546, 9.527], [5.483, 2.132, 10.556], [8.192, 1.866, 5.712], [4.992, 0.254, 12.51], [2.261, 3.598, 5.784], [1.519, 7.103, 9.147], [8.988, 4.465, 5.557], [9.912, 4.987, 11.274], [7.032, 4.752, 11.17], [3.387, 2.647, 23.286], [3.359, 9.288, 17.683], [2.098, 4.4, 23.656], [4.782, 7.847, 18.305], [0.721, 4.399, 22.186], [-0.401, 9.65, 21.889], [7.379, 6.143, 21.695], [7.373, 9.644, 21.694], [6.282, 2.733, 17.86], [3.383, 9.647, 23.286], [4.186, 5.69, 13.921], [4.852, 6.148, 21.888], [4.537, 7.898, 23.707], [6.085, 4.361, 19.995], [2.125, 9.648, 21.703], [7.271, 6.459, 15.965], [4.444, 7.79, 12.351], [-0.317, 4.101, 18.474], [9.239, 8.474, 12.452], [7.343, 7.896, 23.647], [6.692, 0.972, 20.074], [3.572, 6.103, 17.969], [0.72, 7.9, 22.187], [9.596, 4.167, 16.518], [2.092, 0.898, 23.657], [2.242, 9.689, 19.492], [8.687, 8.022, 19.726], [3.389, 6.147, 23.284], [8.358, 1.258, 15.836], [5.972, 4.399, 22.181], [3.477, 0.955, 19.272], [9.784, 7.9, 23.711], [4.539, 4.398, 23.708], [2.095, 7.9, 23.659], [0.938, 4.336, 20.078], [1.925, 4.523, 15.269], [8.632, 9.647, 23.278], [2.129, 6.151, 21.702], [-0.399, 2.65, 21.89], [4.848, 9.65, 21.891], [3.36, 7.88, 19.819], [8.634, 2.649, 23.279], [4.788, 4.423, 18.214], [-0.392, 8.023, 18.255], [4.535, 0.899, 23.71], [2.261, 2.485, 19.618], [7.342, 0.9, 23.643], [9.782, 0.899, 23.707], [1.949, 9.45, 16.082], [5.793, 7.836, 16.479], [7.345, 4.401, 23.656], [6.152, 7.802, 19.993], [5.965, 0.9, 22.178], [7.376, 2.657, 21.695], [7.277, 9.606, 19.516], [-0.396, 6.151, 21.894], [9.786, 4.397, 23.709], [1.044, 0.901, 20.114], [0.718, 0.899, 22.185], [8.633, 6.147, 23.281], [1.236, 2.872, 17.872], [3.826, 3.032, 17.083], [5.968, 7.899, 22.177], [5.638, 9.712, 18.512], [2.234, 6.133, 19.532], [2.752, 0.818, 16.181], [3.421, 4.234, 19.652], [2.127, 2.646, 21.704], [7.552, 6.284, 19.495], [4.849, 2.65, 21.89], [7.382, 2.809, 19.629], [8.651, 4.604, 19.696], [7.935, 3.007, 16.509], [6.885, 4.523, 15.814], [2.36, 5.287, 13.33], [0.962, 6.644, 13.923], [2.079, 2.686, 15.986], [5.184, 8.916, 14.895], [9.946, 8.196, 14.228], [4.992, 1.795, 12.068], [0.634, 2.048, 14.778], [4.619, 0.848, 17.411], [0.874, 9.612, 18.007], [0.282, 5.815, 15.807], [8.353, 10.134, 12.061], [8.565, 6.681, 17.59], [8.931, 6.523, 14.866], [8.316, 9.78, 17.729], [0.872, 7.863, 19.941], [6.146, 6.006, 18.044], [0.64, 6.042, 18.086], [3.294, 8.378, 15.227], [0.325, 8.029, 16.161], [8.33, 9.15, 15.163], [6.175, 10.42, 16.026]]}, "notes_on_the_results": {"known_limit": "Where our DFT code holds a lanthanide's 4f shell in the core, it uses pslibrary's PAW files with an added f projector. That projector was set by agreement with VASP, so a repeat in VASP isn't wholly independent. "}, "run_times": ["melt and quench of 2 cells with the learned potential PET-MAD, 64 runs (167 atoms): 2,134 to 5,450 s each on 4 vCPUs (AMD EPYC, Intel Xeon).", "r²SCAN relaxation in our DFT code, 127 runs (167 atoms): 148 to 1,973 s each on 16 vCPUs (AMD EPYC, Intel Xeon).", "HSE06 single point in our DFT code, 4 runs (167 atoms): 492 to 807 s each on 16 vCPUs (AMD EPYC)."]}